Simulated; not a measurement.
{"formula": "Mn2Pd6B", "space_group": "Fm-3m", "property": "Bader charges", "method": {"name": "r²SCAN, with Bader's analysis of the density", "program": "our DFT code", "known_error": "In our tests on over 100 crystals, our DFT code's and VASP's mean charges of an element differed by 0.01 e in the median, and by about 0.3 e at most, in perchlorates, where our DFT code's match a calculation with all the electrons."}, "notes": ["A Bader charge is not an oxidation state: in a salt it's usually smaller, and in an alloy it also counts how the atoms share the space.", "Our own script averages the atoms' charges, and gives any maximum of the density on a bond between two like atoms of a non-metal or metalloid to those atoms.", "Electrons between the atoms, as in an electride, count as an atom's unless the density has a maximum there.", "The remaining notes are on the crystal's structure and ground state.", "r²SCAN can give a metal moments that are too large, or that the real one lacks, and can choose the wrong order."], "values": {"mean_charges_e": {"Mn": 0.97, "Pd": -0.39, "B": 0.38}, "mean_basin_volumes_Å3": {"Mn": 11.7, "Pd": 16.7, "B": 5.5}}, "structure": {"cell": {"a": 8.015}, "sites": [["Mn", "8c", 0.25, 0.25, 0.25], ["Pd", "24e", 0.2561, 0, 0], ["B", "4a", 0, 0, 0]], "relaxed_in": "r²SCAN", "starting_structure": "a calculated one from the Alexandria database"}, "ground_state": {"method": "r²SCAN", "program": "our DFT code", "energy_above_hull_meV_per_atom": 0, "magnetic_order": "ferromagnetic"}, "run_times": {"this_property": ["Our DFT code, r²SCAN single point with Bader charges (9 atoms, 9×9×9 k-mesh, spin-polarised): 40 s on 4 vCPUs (AMD EPYC)."]}}